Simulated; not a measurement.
{"material": "β-AlGaO₃/β-Al₀.₅Ga₁.₅O₃ on β-Ga₂O₃(010)", "family": "junctions of β-Ga₂O₃'s alloys", "design": {"substrate": "beta-Ga2O3", "face": "010", "first": "beta-AlGaO3", "second": "beta-Al0.5Ga1.5O3"}, "junction": "β-AlGaO₃/β-Al₀.₅Ga₁.₅O₃ on β-Ga₂O₃(010)", "structure": "β-gallia", "substrate": "β-Ga₂O₃", "face": "(010)", "method": {"program": "dft", "version": "0.2.0 for most permittivities and relaxations of superlattices", "settings": "PAW at 520 eV. Each layer is relaxed in r²SCAN as a strained bulk crystal. Its band edges are those of a dielectric-dependent hybrid, which is PBE0 with its share of exact exchange set once to the inverse of the layer's electronic permittivity in r²SCAN. r²SCAN adds the shifts from a finer k-mesh and from spin–orbit coupling. The potentials at the atoms of an r²SCAN superlattice line up the two layers, whose middles are held while the interfaces relax, and the barriers are the mean of its two interfaces'."}, "check_against_measurements": {"summary": "The barrier for electrons was compared with 10 measured junctions of β-(Al,Ga)₂O₃ on β-Ga₂O₃ (Bhuiyan et al., 2020, 2021 and 2023; Wakabayashi et al., 2018), each a valence offset from photoemission plus measured gaps, with up to 52% Al, which was rounded to eighths. Its mean error was 0.07 eV in a value and 0.12 eV in a change between two junctions, but nine of the ten come from one laboratory and are uncertain by 0.15 to 0.2 eV, and four are on (100), which isn't offered here since its calculated value depends by up to 0.2 eV on where the alloy's cell is cut. The barrier for holes, on which the type of alignment rests, failed its check, and the face's effect, alloys with In or more Al, other substrates and the gaps are unchecked.", "properties": {"barrier for electrons": {"bar": "met", "least_change_taken_as_resolved": "0.2 eV"}}, "failed": {"barrier for holes": "an error in a change of 0.133 eV, against a bar of 0.06 and 0.125 for predicting no change"}}, "warnings": "An alloy is one small ordered cell, the interfaces are undoped, and the atoms don't vibrate. Whether a layer could be grown, or would relax its strain, separate or take another structure, is untested.", "definitions": "The barrier for electrons is the second layer's conduction edge less the first's, and that for holes is the first's valence edge less the second's. Of the four methods, the last is the result, and the only one that the check against measurements speaks of. The substrate only sets the lattice in the plane. Strain is positive under tension, against a lattice that in an alloy is interpolated linearly between calculated ones.", "barriers_from_the_first_layer_into_the_second_eV": {"r²SCAN": {"electrons": -0.546, "holes": 0.087}, "HSE06": {"electrons": -0.527, "holes": 0.052}, "dielectric-dependent hybrid": {"electrons": -0.598, "holes": -0.078}, "that hybrid with spin–orbit coupling": {"electrons": -0.598, "holes": -0.078}}, "calculated_alignment": "between straddling and staggered, as one barrier is under 0.1 eV", "layers": [{"material": "β-AlGaO₃", "is_an_ordered_model_of_an_alloy": true, "strains_along_the_cell_vectors_in_the_plane_percent": [1.66, 1.85], "principal_strains_in_the_plane_percent": [1.64, 1.93], "strain_along_the_growth_percent": -1.58, "mean_bonds_A": {"Al–O": 1.942, "Ga–O in tetrahedra": 1.854}, "electronic_permittivity_r2scan": 3.37, "share_of_exact_exchange": 0.297, "orbitals_of_the_edges_r2scan": {"valence": {"O 2p": 0.981, "Ga 4p": 0.008}, "conduction": {"O 2s": 0.3, "O 2p": 0.061, "Al 3s": 0.198, "Ga 4s": 0.422, "Ga 4p": 0.018}}, "gap_eV": {"r²SCAN": 3.737, "HSE06": 4.881, "dielectric-dependent hybrid": 6.115, "that hybrid with spin–orbit coupling": 6.116}, "structure_before_relaxing_A": {"symbols": ["O", "O", "O", "O", "O", "O", "O", "O", "O", "O", "O", "O", "Al", "Al", "Al", "Al", "Ga", "Ga", "Ga", "Ga"], "cell": [[5.809, 0.0, 0.0], [-2.925066, 11.899769, 0.0], [0.0, 0.0, 2.942612]], "positions": [[0.156354, 1.963462, 0.0], [2.764431, 2.05866, 0.0], [0.04208, 5.902285, 0.0], [2.841854, 5.997484, 0.0], [0.119503, 9.841109, 0.0], [2.72758, 9.936307, 0.0], [4.304387, 0.047599, 1.471306], [1.582036, 3.891225, 1.471306], [4.190113, 3.986423, 1.471306], [-1.306179, 7.913346, 1.471306], [1.301898, 8.008545, 1.471306], [-1.420453, 11.85217, 1.471306], [2.990452, 4.045922, 0.0], [-0.106518, 7.853848, 0.0], [1.356015, 1.903963, 1.471306], [1.527919, 9.995806, 1.471306], [4.354899, 1.070979, 0.0], [-1.470965, 10.82879, 0.0], [-0.008432, 4.878905, 1.471306], [2.892366, 7.020864, 1.471306]]}, "structure_after_relaxing_A": {"symbols": ["O", "O", "O", "O", "O", "O", "O", "O", "O", "O", "O", "O", "Al", "Al", "Al", "Al", "Ga", "Ga", "Ga", "Ga"], "cell": [[5.809, 0.0, 0.0], [-2.925066, 11.899769, 0.0], [0.0, 0.0, 2.927117]], "positions": [[0.203395, 1.934882, 0.0], [2.757639, 2.091436, -0.0], [0.047462, 5.9645, 0.0], [2.836473, 5.935269, 0.0], [0.126295, 9.808333, 0.0], [2.680539, 9.964887, 0.0], [4.299005, -0.014615, 1.463558], [1.588828, 3.858448, 1.463558], [4.143072, 4.015002, 1.463558], [-1.259138, 7.884767, 1.463558], [1.295106, 8.041321, 1.463558], [-1.415071, 11.914385, 1.463558], [2.954693, 4.054115, 0.0], [-0.070759, 7.845654, -0.0], [1.391774, 1.89577, 1.463558], [1.49216, 10.003999, 1.463558], [4.36664, 1.090225, 0.0], [-1.482705, 10.809544, 0.0], [-0.020172, 4.85966, 1.463558], [2.904107, 7.040109, 1.463558]]}}, {"material": "β-Al₀.₅Ga₁.₅O₃", "is_an_ordered_model_of_an_alloy": true, "strains_along_the_cell_vectors_in_the_plane_percent": [0.83, 0.92], "principal_strains_in_the_plane_percent": [0.82, 0.96], "strain_along_the_growth_percent": -0.83, "mean_bonds_A": {"Al–O": 1.945, "Ga–O": 1.995, "Ga–O in tetrahedra": 1.848}, "electronic_permittivity_r2scan": 3.57, "share_of_exact_exchange": 0.28, "orbitals_of_the_edges_r2scan": {"valence": {"O 2p": 0.983, "Ga 4p": 0.006, "Ga 3d": 0.006}, "conduction": {"O 2s": 0.303, "O 2p": 0.046, "Al 3s": 0.075, "Ga 4s": 0.559, "Ga 4p": 0.016}}, "gap_eV": {"r²SCAN": 3.278, "HSE06": 4.406, "dielectric-dependent hybrid": 5.439, "that hybrid with spin–orbit coupling": 5.44}, "structure_before_relaxing_A": {"symbols": ["O", "O", "O", "O", "O", "O", "O", "O", "O", "O", "O", "O", "Al", "Al", "Ga", "Ga", "Ga", "Ga", "Ga", "Ga"], "cell": [[5.809, 0.0, 0.0], [-2.925066, 11.899769, 0.0], [0.0, 0.0, 2.991042]], "positions": [[0.156354, 1.963462, 0.0], [2.764431, 2.05866, 0.0], [0.04208, 5.902285, 0.0], [2.841854, 5.997484, 0.0], [0.119503, 9.841109, 0.0], [2.72758, 9.936307, 0.0], [4.304387, 0.047599, 1.495521], [1.582036, 3.891225, 1.495521], [4.190113, 3.986423, 1.495521], [-1.306179, 7.913346, 1.495521], [1.301898, 8.008545, 1.495521], [-1.420453, 11.85217, 1.495521], [2.990452, 4.045922, 0.0], [-0.106518, 7.853848, 0.0], [1.356015, 1.903963, 1.495521], [1.527919, 9.995806, 1.495521], [4.354899, 1.070979, 0.0], [-1.470965, 10.82879, 0.0], [-0.008432, 4.878905, 1.495521], [2.892366, 7.020864, 1.495521]]}, "structure_after_relaxing_A": {"symbols": ["O", "O", "O", "O", "O", "O", "O", "O", "O", "O", "O", "O", "Al", "Al", "Ga", "Ga", "Ga", "Ga", "Ga", "Ga"], "cell": [[5.809, 0.0, 0.0], [-2.925066, 11.899769, 0.0], [0.0, 0.0, 2.982012]], "positions": [[0.155898, 1.981749, 0.0], [2.794061, 2.137197, 0.0], [0.035914, 5.950538, 0.0], [2.84802, 5.949231, 0.0], [0.089873, 9.762572, 0.0], [2.728036, 9.91802, 0.0], [4.297626, 0.031885, 1.491006], [1.61184, 3.928555, 1.491006], [4.146273, 4.044425, 1.491006], [-1.262339, 7.855344, 1.491006], [1.272094, 7.971214, 1.491006], [-1.413692, 11.867884, 1.491006], [2.977465, 4.0897, 0.0], [-0.093531, 7.810069, 0.0], [1.386395, 1.920402, 1.491006], [1.497539, 9.979367, 1.491006], [4.353545, 1.100213, 0.0], [-1.469611, 10.799557, 0.0], [-0.017654, 4.879998, 1.491006], [2.901588, 7.019771, 1.491006]]}}], "superlattice": {"thicknesses_A": {"β-Al₀.₅Ga₁.₅O₃": 10.4, "β-AlGaO₃": 10.2}, "atoms_held": [2, 5, 9, 12, 16, 19, 22, 25, 29, 32, 36, 39, 44, 47, 50, 53, 58, 61, 64, 67, 71, 74, 78, 81, 85, 88, 93, 96, 100, 103, 107, 110, 113, 116, 121, 124, 127, 130, 135, 138], "structure_before_relaxing_A": {"symbols": ["O", "O", "O", "O", "O", "O", "O", "O", "O", "O", "O", "O", "O", "O", "O", "O", "O", "O", "O", "O", "O", "O", "O", "O", "O", "O", "O", "O", "O", "O", "O", "O", "O", "O", "O", "O", "O", "O", "O", "O", "O", "O", "Al", "Al", "Al", "Al", "Al", "Al", "Al", "Ga", "Ga", "Ga", "Ga", "Ga", "Ga", "Ga", "Ga", "Ga", "Ga", "Ga", "Ga", "Ga", "Ga", "Ga", "Ga", "Ga", "Ga", "Ga", "Ga", "Ga", "O", "O", "O", "O", "O", "O", "O", "O", "O", "O", "O", "O", "O", "O", "O", "O", "O", "O", "O", "O", "O", "O", "O", "O", "O", "O", "O", "O", "O", "O", "O", "O", "O", "O", "O", "O", "O", "O", "O", "O", "O", "O", "Al", "Al", "Al", "Al", "Al", "Al", "Al", "Al", "Al", "Al", "Al", "Al", "Al", "Al", "Ga", "Ga", "Ga", "Ga", "Ga", "Ga", "Ga", "Ga", "Ga", "Ga", "Ga", "Ga", "Ga", "Ga"], "cell": [[5.809, 0.0, 0.0], [-2.925066, 11.899769, 0.0], [0.0, 0.0, 20.681952]], "positions": [[0.155898, 1.981749, 0.0], [0.155898, 1.981749, 2.982012], [0.155898, 1.981749, 5.964024], [0.155898, 1.981749, 8.946036], [2.794061, 2.137197, 2.982012], [2.794061, 2.137197, 5.964024], [2.794061, 2.137197, 8.946036], [0.035914, 5.950538, 0.0], [0.035914, 5.950538, 2.982012], [0.035914, 5.950538, 5.964024], [0.035914, 5.950538, 8.946036], [2.84802, 5.949231, 2.982012], [2.84802, 5.949231, 5.964024], [2.84802, 5.949231, 8.946036], [0.089873, 9.762572, 0.0], [0.089873, 9.762572, 2.982012], [0.089873, 9.762572, 5.964024], [0.089873, 9.762572, 8.946036], [2.728036, 9.91802, 2.982012], [2.728036, 9.91802, 5.964024], [2.728036, 9.91802, 8.946036], [4.297626, 0.031885, 1.491006], [4.297626, 0.031885, 4.473018], [4.297626, 0.031885, 7.45503], [1.61184, 3.928555, 1.491006], [1.61184, 3.928555, 4.473018], [1.61184, 3.928555, 7.45503], [1.61184, 3.928555, 10.437042], [4.146273, 4.044425, 1.491006], [4.146273, 4.044425, 4.473018], [4.146273, 4.044425, 7.45503], [-1.262339, 7.855344, 1.491006], [-1.262339, 7.855344, 4.473018], [-1.262339, 7.855344, 7.45503], [-1.262339, 7.855344, 10.437042], [1.272094, 7.971214, 1.491006], [1.272094, 7.971214, 4.473018], [1.272094, 7.971214, 7.45503], [-1.413692, 11.867884, 1.491006], [-1.413692, 11.867884, 4.473018], [-1.413692, 11.867884, 7.45503], [-1.413692, 11.867884, 10.437042], [2.977465, 4.0897, 0.0], [2.977465, 4.0897, 2.982012], [2.977465, 4.0897, 5.964024], [2.977465, 4.0897, 8.946036], [-0.093531, 7.810069, 2.982012], [-0.093531, 7.810069, 5.964024], [-0.093531, 7.810069, 8.946036], [1.386395, 1.920402, 1.491006], [1.386395, 1.920402, 4.473018], [1.386395, 1.920402, 7.45503], [1.497539, 9.979367, 1.491006], [1.497539, 9.979367, 4.473018], [1.497539, 9.979367, 7.45503], [1.497539, 9.979367, 10.437042], [4.353545, 1.100213, 0.0], [4.353545, 1.100213, 2.982012], [4.353545, 1.100213, 5.964024], [4.353545, 1.100213, 8.946036], [-1.469611, 10.799557, 2.982012], [-1.469611, 10.799557, 5.964024], [-1.469611, 10.799557, 8.946036], [-0.017654, 4.879998, 1.491006], [-0.017654, 4.879998, 4.473018], [-0.017654, 4.879998, 7.45503], [2.901588, 7.019771, 1.491006], [2.901588, 7.019771, 4.473018], [2.901588, 7.019771, 7.45503], [2.901588, 7.019771, 10.437042], [0.203395, 1.934882, 11.900601], [0.203395, 1.934882, 14.827718], [0.203395, 1.934882, 17.754835], [2.757639, 2.091436, 11.900601], [2.757639, 2.091436, 14.827718], [2.757639, 2.091436, 17.754835], [2.757639, 2.091436, 0.0], [0.047462, 5.9645, 11.900601], [0.047462, 5.9645, 14.827718], [0.047462, 5.9645, 17.754835], [2.836473, 5.935269, 11.900601], [2.836473, 5.935269, 14.827718], [2.836473, 5.935269, 17.754835], [2.836473, 5.935269, 0.0], [0.126295, 9.808333, 11.900601], [0.126295, 9.808333, 14.827718], [0.126295, 9.808333, 17.754835], [2.680539, 9.964887, 11.900601], [2.680539, 9.964887, 14.827718], [2.680539, 9.964887, 17.754835], [2.680539, 9.964887, 0.0], [1.373939, 11.885154, 10.437042], [1.373939, 11.885154, 13.364159], [1.373939, 11.885154, 16.291276], [1.373939, 11.885154, 19.218393], [1.588828, 3.858448, 13.364159], [1.588828, 3.858448, 16.291276], [1.588828, 3.858448, 19.218393], [4.143072, 4.015002, 10.437042], [4.143072, 4.015002, 13.364159], [4.143072, 4.015002, 16.291276], [4.143072, 4.015002, 19.218393], [-1.259138, 7.884767, 13.364159], [-1.259138, 7.884767, 16.291276], [-1.259138, 7.884767, 19.218393], [1.295106, 8.041321, 10.437042], [1.295106, 8.041321, 13.364159], [1.295106, 8.041321, 16.291276], [1.295106, 8.041321, 19.218393], [1.509995, 0.014616, 13.364159], [1.509995, 0.014616, 16.291276], [1.509995, 0.014616, 19.218393], [2.954693, 4.054115, 11.900601], [2.954693, 4.054115, 14.827718], [2.954693, 4.054115, 17.754835], [-0.070759, 7.845654, 11.900601], [-0.070759, 7.845654, 14.827718], [-0.070759, 7.845654, 17.754835], [-0.070759, 7.845654, 0.0], [1.391774, 1.89577, 10.437042], [1.391774, 1.89577, 13.364159], [1.391774, 1.89577, 16.291276], [1.391774, 1.89577, 19.218393], [1.49216, 10.003999, 13.364159], [1.49216, 10.003999, 16.291276], [1.49216, 10.003999, 19.218393], [4.36664, 1.090225, 11.900601], [4.36664, 1.090225, 14.827718], [4.36664, 1.090225, 17.754835], [-1.482705, 10.809544, 11.900601], [-1.482705, 10.809544, 14.827718], [-1.482705, 10.809544, 17.754835], [-1.482705, 10.809544, 0.0], [-0.020172, 4.85966, 10.437042], [-0.020172, 4.85966, 13.364159], [-0.020172, 4.85966, 16.291276], [-0.020172, 4.85966, 19.218393], [2.904107, 7.040109, 13.364159], [2.904107, 7.040109, 16.291276], [2.904107, 7.040109, 19.218393]]}, "structure_after_relaxing_A": {"symbols": ["O", "O", "O", "O", "O", "O", "O", "O", "O", "O", "O", "O", "O", "O", "O", "O", "O", "O", "O", "O", "O", "O", "O", "O", "O", "O", "O", "O", "O", "O", "O", "O", "O", "O", "O", "O", "O", "O", "O", "O", "O", "O", "Al", "Al", "Al", "Al", "Al", "Al", "Al", "Ga", "Ga", "Ga", "Ga", "Ga", "Ga", "Ga", "Ga", "Ga", "Ga", "Ga", "Ga", "Ga", "Ga", "Ga", "Ga", "Ga", "Ga", "Ga", "Ga", "Ga", "O", "O", "O", "O", "O", "O", "O", "O", "O", "O", "O", "O", "O", "O", "O", "O", "O", "O", "O", "O", "O", "O", "O", "O", "O", "O", "O", "O", "O", "O", "O", "O", "O", "O", "O", "O", "O", "O", "O", "O", "O", "O", "Al", "Al", "Al", "Al", "Al", "Al", "Al", "Al", "Al", "Al", "Al", "Al", "Al", "Al", "Ga", "Ga", "Ga", "Ga", "Ga", "Ga", "Ga", "Ga", "Ga", "Ga", "Ga", "Ga", "Ga", "Ga"], "cell": [[5.809, 0.0, 0.0], [-2.925066, 11.899769, 0.0], [0.0, 0.0, 20.681952]], "positions": [[0.179167, 1.956023, -0.050748], [0.156176, 1.98312, 2.976589], [0.155898, 1.981749, 5.964024], [0.192058, 1.968161, 9.001367], [2.790193, 2.135312, 2.980342], [2.794061, 2.137197, 5.964024], [2.776419, 2.123865, 8.984148], [0.041275, 5.95832, 0.016995], [0.036444, 5.954606, 2.984289], [0.035914, 5.950538, 5.964024], [0.036939, 5.950766, 8.937911], [2.847531, 5.945272, 2.984322], [2.84802, 5.949231, 5.964024], [2.843072, 5.937634, 8.935237], [0.109186, 9.787343, -0.032122], [0.093619, 9.764721, 2.980404], [0.089873, 9.762572, 5.964024], [0.09401, 9.775309, 8.941558], [2.72756, 9.916709, 2.976524], [2.728036, 9.91802, 5.964024], [2.741911, 9.928612, 8.946828], [4.301386, 0.040376, 1.495587], [4.297626, 0.031885, 4.473018], [4.307211, 0.04559, 7.460711], [1.607599, 3.917563, 1.490461], [1.61184, 3.928555, 4.473018], [1.609567, 3.921964, 7.455793], [1.593328, 3.870844, 10.425066], [4.146984, 4.030228, 1.49688], [4.146273, 4.044425, 4.473018], [4.147586, 4.028721, 7.45443], [-1.262962, 7.869554, 1.496785], [-1.262339, 7.855344, 4.473018], [-1.262991, 7.854964, 7.450486], [-1.262697, 7.869345, 10.4172], [1.276147, 7.982282, 1.490344], [1.272094, 7.971214, 4.473018], [1.27346, 7.975497, 7.455195], [-1.417874, 11.859846, 1.495635], [-1.413692, 11.867884, 4.473018], [-1.408332, 11.874872, 7.447052], [-1.409187, 11.921493, 10.419696], [2.965503, 4.0707, 0.016543], [2.974965, 4.081424, 2.98544], [2.977465, 4.0897, 5.964024], [2.967573, 4.072204, 8.93899], [-0.090807, 7.818769, 2.985165], [-0.093531, 7.810069, 5.964024], [-0.089332, 7.819867, 8.93484], [1.37527, 1.90674, 1.4746], [1.386395, 1.920402, 4.473018], [1.37967, 1.917312, 7.468526], [1.508728, 9.993369, 1.474237], [1.497539, 9.979367, 4.473018], [1.501853, 9.990618, 7.460462], [1.5134, 9.999038, 10.440275], [4.358945, 1.095015, -0.004939], [4.351705, 1.104686, 2.985522], [4.353545, 1.100213, 5.964024], [4.366817, 1.123917, 8.947918], [-1.468085, 10.795669, 2.985598], [-1.469611, 10.799557, 5.964024], [-1.459753, 10.82444, 8.948794], [-0.020209, 4.878016, 1.499968], [-0.017654, 4.879998, 4.473018], [-0.020738, 4.877242, 7.451066], [2.904064, 7.022144, 1.499858], [2.901588, 7.019771, 4.473018], [2.900378, 7.021318, 7.452467], [2.905386, 7.021055, 10.414422], [0.214796, 1.943773, 11.903002], [0.203395, 1.934882, 14.827718], [0.20284, 1.933828, 17.74799], [2.761251, 2.102755, 11.896728], [2.757639, 2.091436, 14.827718], [2.759706, 2.092999, 17.753074], [2.775578, 2.114037, -0.032076], [0.04343, 5.954482, 11.889869], [0.047462, 5.9645, 14.827718], [0.046891, 5.961246, 17.757491], [2.836868, 5.9346, 11.892093], [2.836473, 5.935269, 14.827718], [2.836853, 5.938702, 17.757418], [2.841849, 5.941802, 0.016983], [0.108995, 9.795764, 11.937769], [0.126295, 9.808333, 14.827718], [0.123925, 9.807109, 17.753046], [2.717707, 9.95476, 11.955212], [2.680539, 9.964887, 14.827718], [2.680892, 9.966168, 17.748181], [2.705479, 9.943682, -0.050662], [1.377924, 11.937008, 10.419038], [1.377089, 11.890794, 13.356716], [1.373939, 11.885154, 16.291276], [1.370221, 11.877504, 19.222501], [1.589778, 3.861983, 13.364545], [1.588828, 3.858448, 16.291276], [1.590899, 3.86808, 19.217356], [4.142356, 4.02928, 10.417446], [4.142766, 4.014873, 13.359427], [4.143072, 4.015002, 16.291276], [4.142176, 4.028652, 19.224543], [-1.257818, 7.86951, 13.362815], [-1.259138, 7.884767, 16.291276], [-1.258375, 7.871257, 19.224764], [1.278683, 7.985061, 10.422294], [1.294358, 8.035619, 13.364377], [1.295106, 8.041321, 16.291276], [1.292637, 8.031975, 19.217413], [1.517612, 0.027224, 13.369448], [1.509995, 0.014616, 16.291276], [1.513755, 0.023034, 19.222597], [2.958365, 4.063106, 11.89], [2.954693, 4.054115, 14.827718], [2.956844, 4.062431, 17.75793], [-0.080235, 7.829382, 11.893086], [-0.070759, 7.845654, 14.827718], [-0.072813, 7.837784, 17.75821], [-0.082103, 7.828135, 0.016605], [1.403642, 1.916458, 10.44176], [1.395087, 1.905582, 13.369426], [1.391774, 1.89577, 16.291276], [1.398673, 1.908668, 19.201276], [1.489184, 10.00058, 13.378055], [1.49216, 10.003999, 16.291276], [1.484963, 9.991504, 19.201644], [4.374656, 1.112649, 11.903222], [4.36664, 1.090225, 14.827718], [4.36732, 1.087159, 17.757667], [-1.467407, 10.831876, 11.902019], [-1.482705, 10.809544, 14.827718], [-1.483671, 10.813657, 17.757832], [-1.474574, 10.805123, -0.004921], [-0.016929, 4.861617, 10.414928], [-0.020804, 4.861212, 13.361257], [-0.020172, 4.85966, 16.291276], [-0.018148, 4.862387, 19.227451], [2.901546, 7.036774, 13.359714], [2.904107, 7.040109, 16.291276], [2.901852, 7.037771, 19.227498]]}}, "run_times": ["r²SCAN relaxation of a strained layer in the DFT code, 2 runs (20 atoms): 23 to 44 s each on 16 vCPUs (AMD EPYC).", "r²SCAN bands and permittivity of a strained layer in the DFT code, 2 runs (20 atoms): 193 to 293 s each on 16 vCPUs (AMD EPYC).", "r²SCAN, HSE06, dielectric-dependent hybrid and spin–orbit levels of a strained layer in the DFT code, 2 runs (20 atoms): 45 to 68 s each on 16 vCPUs (AMD EPYC).", "r²SCAN relaxation of the superlattice (140 atoms): 100 s on 16 vCPUs (AMD EPYC)."]}